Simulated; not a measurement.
{"formula": "Cu2ZnHfS4", "space_group": "I-42m", "property": "Bader charges", "method": {"name": "r²SCAN, with Bader's analysis of the density", "program": "our DFT code", "known_error": "In our tests on over 100 crystals, our DFT code's and VASP's mean charges of an element differed by 0.01 e in the median, and by about 0.3 e at most, in perchlorates, where our DFT code's match a calculation with all the electrons."}, "notes": ["A Bader charge is not an oxidation state: in a salt it's usually smaller, and in an alloy it also counts how the atoms share the space.", "Our own script averages the atoms' charges, and gives any maximum of the density on a bond between two like atoms of a non-metal or metalloid to those atoms.", "The values leave out spin–orbit coupling.", "The remaining notes are on the crystal's structure and ground state.", "r²SCAN puts Cu's and Ag's filled d levels too high, so such a compound's gap is typically 0.6 to 1.1 eV too narrow, and can close."], "values": {"mean_charges_e": {"Cu": 0.55, "Zn": 0.96, "Hf": 2.12, "S": -1.04}, "mean_basin_volumes_Å3": {"Cu": 13.8, "Zn": 13.0, "Hf": 15.0, "S": 25.5}}, "structure": {"cell": {"a": 5.451, "c": 10.617}, "sites": [["Cu", "4d", 0, 0.5, 0.25], ["Zn", "2a", 0, 0, 0], ["Hf", "2b", 0, 0, 0.5], ["S", "8i", 0.2445, 0.2445, 0.1306]], "relaxed_in": "r²SCAN", "starting_structure": "a calculated one from the Alexandria database"}, "ground_state": {"method": "r²SCAN", "program": "our DFT code", "energy_above_hull_meV_per_atom": 69, "magnetic_order": "none"}, "run_times": {"this_property": ["Our DFT code, r²SCAN single point with Bader charges (8 atoms, 245 k-points): 16 s on 4 vCPUs (AMD EPYC)."]}}